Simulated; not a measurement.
{"series": "A free film of a compound in the phase tetragonal (P4₂/nmc) with (112) faces, 8 layers of cations thick, at its crystal's own lattice, with 4 × (H2O taken up) on each face of the cell", "what_changes": "the compound", "about": "These values are gathered from the members' own records, and the series may have further members that aren't given here. A pair of members is compared in the methods that have both. The methods disagree on it if two put it in opposite orders, each by more than any stated margin, and it's otherwise too close to tell if one is within that margin. Signs are counted likewise. A percentage is null where the mean size is within the margin. Agreement between methods doesn't show that they're right.", "quantities": [{"quantity": "the mean surface energy of its two faces, against free H2O at 0 K, in J/m²", "methods_and_checks": ["Single points, in VASP unless another code is named, on r²SCAN+rVV10 structures that the learned potential PET-MAD searched, at 0 K with static nuclei. One-shot HSE06 is HSE06's energy and levels on r²SCAN+rVV10's orbitals, without self-consistency. r²SCAN+rVV10's adsorption energies of water, with no vibrations, against 10 heats measured on oxides' powders: 39% off on average (our mark is 25%), and 10 are too large in size; the changes between them are 59% off (mark 50%), and 26 of 33 go the right way. This missed our marks. r²SCAN+rVV10's adsorption energies of water and ammonia, with no vibrations, against 6 from thermal desorption off single faces of TiO2 and MgO: 24% off on average (our mark is 25%), and 5 are too large in size; the changes between them are 40% off (mark 50%), and 6 of 6 go the right way. This met our marks. r²SCAN+rVV10's surface energies with water, against 7 measured on powders: 62% off on average (our mark is 25%), and 0 are too large in size; the changes between them are 92% off (mark 50%), and 13 of 17 go the right way. This missed our marks. A search with twice the effort, from another seed, found a lower form, by over 0.02 J/m², in 3 of 34 films with an ending or moved ions that keep their phase. The largest gain was 0.09 J/m², or 8% of their mean surface energy. The records give the forms so found, but a film with no such start may have missed as much."], "members": [{"member": "HfO2", "note": "A film that we count as having left this phase is 0.34 J/m² lower in r²SCAN+rVV10. Any faces with which it leaves its phase are passed over, so its faces needn't be those that it has at other thicknesses. The bare film that its change counts from is only metastable, 0.30 J/m² over one that has left the phase, in r²SCAN+rVV10.", "r²SCAN+rVV10": -0.634, "r²SCAN": -0.626, "PBEsol": -0.68, "LDA": -1.141, "one-shot HSE06": -0.408}, {"member": "ZrO2", "note": "A film that we count as having left this phase is 0.14 J/m² lower in r²SCAN+rVV10. Any faces with which it leaves its phase are passed over, so its faces needn't be those that it has at other thicknesses. The bare film that its change counts from is only metastable, 0.11 J/m² over one that has left the phase, in r²SCAN+rVV10.", "r²SCAN+rVV10": -0.623, "r²SCAN": -0.609, "PBEsol": -0.645, "LDA": -1.086, "one-shot HSE06": -0.393}, {"member": "Hf0.5Zr0.5O2", "note": "A film that we count as having left this phase is 0.24 J/m² lower in r²SCAN+rVV10. Any faces with which it leaves its phase are passed over, so its faces needn't be those that it has at other thicknesses.", "r²SCAN+rVV10": -0.631, "r²SCAN": -0.622, "PBEsol": -0.663, "LDA": -1.109, "one-shot HSE06": -0.403}], "agreement": {"margin": 0.02, "all methods": {"on_each_member's_sign": {"agree": 3, "disagree": 0}, "on_each_pair's_order": {"agree": 0, "disagree": 0, "too_close_to_tell": 3}}, "r²SCAN against r²SCAN+rVV10": {"on_each_member's_sign": {"agree": 3, "disagree": 0}, "on_each_pair's_order": {"agree": 0, "disagree": 0, "too_close_to_tell": 3}, "mean_difference": 0.0103, "mean_absolute_difference_as_percent_of_the_mean_size": 1.6, "mean_absolute_difference_in_changes_between_members_as_percent_of_their_mean_size": null}, "PBEsol against r²SCAN+rVV10": {"on_each_member's_sign": {"agree": 3, "disagree": 0}, "on_each_pair's_order": {"agree": 0, "disagree": 0, "too_close_to_tell": 3}, "mean_difference": -0.0333, "mean_absolute_difference_as_percent_of_the_mean_size": 5.3, "mean_absolute_difference_in_changes_between_members_as_percent_of_their_mean_size": null}, "LDA against r²SCAN+rVV10": {"on_each_member's_sign": {"agree": 3, "disagree": 0}, "on_each_pair's_order": {"agree": 0, "disagree": 0, "too_close_to_tell": 3}, "mean_difference": -0.483, "mean_absolute_difference_as_percent_of_the_mean_size": 76.7, "mean_absolute_difference_in_changes_between_members_as_percent_of_their_mean_size": null}, "one-shot HSE06 against r²SCAN+rVV10": {"on_each_member's_sign": {"agree": 3, "disagree": 0}, "on_each_pair's_order": {"agree": 0, "disagree": 0, "too_close_to_tell": 3}, "mean_difference": 0.228, "mean_absolute_difference_as_percent_of_the_mean_size": 36.2, "mean_absolute_difference_in_changes_between_members_as_percent_of_their_mean_size": null}}}, {"quantity": "the film's energy over the compound's usual crystal, against free H2O at 0 K, in meV per cation", "methods_and_checks": ["Single points, in VASP unless another code is named, on r²SCAN+rVV10 structures that the learned potential PET-MAD searched, at 0 K with static nuclei. One-shot HSE06 is HSE06's energy and levels on r²SCAN+rVV10's orbitals, without self-consistency. r²SCAN+rVV10's adsorption energies of water, with no vibrations, against 10 heats measured on oxides' powders: 39% off on average (our mark is 25%), and 10 are too large in size; the changes between them are 59% off (mark 50%), and 26 of 33 go the right way. This missed our marks. r²SCAN+rVV10's adsorption energies of water and ammonia, with no vibrations, against 6 from thermal desorption off single faces of TiO2 and MgO: 24% off on average (our mark is 25%), and 5 are too large in size; the changes between them are 40% off (mark 50%), and 6 of 6 go the right way. This met our marks. r²SCAN+rVV10's surface energies with water, against 7 measured on powders: 62% off on average (our mark is 25%), and 0 are too large in size; the changes between them are 92% off (mark 50%), and 13 of 17 go the right way. This missed our marks. A search with twice the effort, from another seed, found a lower form, by over 0.02 J/m², in 3 of 34 films with an ending or moved ions that keep their phase. The largest gain was 0.09 J/m², or 8% of their mean surface energy. The records give the forms so found, but a film with no such start may have missed as much."], "members": [{"member": "HfO2", "note": "A film that we count as having left this phase is 0.34 J/m² lower in r²SCAN+rVV10. Any faces with which it leaves its phase are passed over, so its faces needn't be those that it has at other thicknesses. The bare film that its change counts from is only metastable, 0.30 J/m² over one that has left the phase, in r²SCAN+rVV10.", "r²SCAN+rVV10": -52.0, "r²SCAN": -30.1, "PBEsol": -58.1, "LDA": -209.1, "one-shot HSE06": 39.7}, {"member": "ZrO2", "note": "A film that we count as having left this phase is 0.14 J/m² lower in r²SCAN+rVV10. Any faces with which it leaves its phase are passed over, so its faces needn't be those that it has at other thicknesses. The bare film that its change counts from is only metastable, 0.11 J/m² over one that has left the phase, in r²SCAN+rVV10.", "r²SCAN+rVV10": -118.9, "r²SCAN": -96.0, "PBEsol": -107.6, "LDA": -258.7, "one-shot HSE06": -16.8}, {"member": "Hf0.5Zr0.5O2", "note": "A film that we count as having left this phase is 0.24 J/m² lower in r²SCAN+rVV10. Any faces with which it leaves its phase are passed over, so its faces needn't be those that it has at other thicknesses.", "r²SCAN+rVV10": -85.7, "r²SCAN": -63.8, "PBEsol": -83.1, "LDA": -232.7, "one-shot HSE06": 10.7}], "agreement": {"margin": 3.0, "all methods": {"on_each_member's_sign": {"agree": 1, "disagree": 2}, "on_each_pair's_order": {"agree": 3, "disagree": 0}}, "r²SCAN against r²SCAN+rVV10": {"on_each_member's_sign": {"agree": 3, "disagree": 0}, "on_each_pair's_order": {"agree": 3, "disagree": 0}, "mean_difference": 22.2, "mean_absolute_difference_as_percent_of_the_mean_size": 26.0, "mean_absolute_difference_in_changes_between_members_as_percent_of_their_mean_size": 1.5}, "PBEsol against r²SCAN+rVV10": {"on_each_member's_sign": {"agree": 3, "disagree": 0}, "on_each_pair's_order": {"agree": 3, "disagree": 0}, "mean_difference": 2.6, "mean_absolute_difference_as_percent_of_the_mean_size": 7.8, "mean_absolute_difference_in_changes_between_members_as_percent_of_their_mean_size": 26.0}, "LDA against r²SCAN+rVV10": {"on_each_member's_sign": {"agree": 3, "disagree": 0}, "on_each_pair's_order": {"agree": 3, "disagree": 0}, "mean_difference": -148.0, "mean_absolute_difference_as_percent_of_the_mean_size": 173.0, "mean_absolute_difference_in_changes_between_members_as_percent_of_their_mean_size": 25.9}, "one-shot HSE06 against r²SCAN+rVV10": {"on_each_member's_sign": {"agree": 1, "disagree": 2}, "on_each_pair's_order": {"agree": 3, "disagree": 0}, "mean_difference": 96.7, "mean_absolute_difference_as_percent_of_the_mean_size": 113.1, "mean_absolute_difference_in_changes_between_members_as_percent_of_their_mean_size": 15.5}}}, {"quantity": "the film's gap, in eV", "methods_and_checks": ["Single points, in VASP unless another code is named, on r²SCAN+rVV10 structures that the learned potential PET-MAD searched, at 0 K with static nuclei. One-shot HSE06 is HSE06's energy and levels on r²SCAN+rVV10's orbitals, without self-consistency. The crystals' ionisation energies in HSE06, one-shot or self-consistent, against 9 from photoemission on oxides and GaN: 7% off on average (our mark is 10%), and 3 are too large in size; the changes between them are 71% off (mark 50%), and 24 of 27 go the right way. This missed our marks. A search with twice the effort, from another seed, found a lower form, by over 0.02 J/m², in 3 of 34 films with an ending or moved ions that keep their phase. The largest gain was 0.09 J/m², or 8% of their mean surface energy. The records give the forms so found, but a film with no such start may have missed as much. With hydrogen on the faces, the levels depend on which of several nearly tied arrangements is lowest. In 33 of our first 94 watered films with several forms, those within 0.1 eV of each other differed by over 0.5 eV in the vacuum's step, and by up to 1.9 eV, or 30% of an ionisation energy. One-shot gaps are wider than self-consistent ones by 10% in TiO2, 32% in CeO2, and within 5% of them in our other compounds that had both."], "members": [{"member": "HfO2", "note": "A film that we count as having left this phase is 0.34 J/m² lower in r²SCAN+rVV10. Any faces with which it leaves its phase are passed over, so its faces needn't be those that it has at other thicknesses. The bare film that its change counts from is only metastable, 0.30 J/m² over one that has left the phase, in r²SCAN+rVV10.", "r²SCAN+rVV10": 5.26, "one-shot HSE06": 6.19}, {"member": "ZrO2", "note": "A film that we count as having left this phase is 0.14 J/m² lower in r²SCAN+rVV10. Any faces with which it leaves its phase are passed over, so its faces needn't be those that it has at other thicknesses. The bare film that its change counts from is only metastable, 0.11 J/m² over one that has left the phase, in r²SCAN+rVV10.", "r²SCAN+rVV10": 4.75, "one-shot HSE06": 5.98}, {"member": "Hf0.5Zr0.5O2", "note": "A film that we count as having left this phase is 0.24 J/m² lower in r²SCAN+rVV10. Any faces with which it leaves its phase are passed over, so its faces needn't be those that it has at other thicknesses.", "r²SCAN+rVV10": 4.93, "one-shot HSE06": 6.18}], "agreement": {"margin": 0.05, "one-shot HSE06 against r²SCAN+rVV10": {"on_each_member's_sign": {"agree": 3, "disagree": 0}, "on_each_pair's_order": {"agree": 2, "disagree": 0, "too_close_to_tell": 1}, "mean_difference": 1.14, "mean_absolute_difference_as_percent_of_the_mean_size": 22.8, "mean_absolute_difference_in_changes_between_members_as_percent_of_their_mean_size": 62.7}}}, {"quantity": "the crystal's ionisation energy through the film's faces, as their mean, in eV", "methods_and_checks": ["Single points, in VASP unless another code is named, on r²SCAN+rVV10 structures that the learned potential PET-MAD searched, at 0 K with static nuclei. One-shot HSE06 is HSE06's energy and levels on r²SCAN+rVV10's orbitals, without self-consistency. The crystals' ionisation energies in HSE06, one-shot or self-consistent, against 9 from photoemission on oxides and GaN: 7% off on average (our mark is 10%), and 3 are too large in size; the changes between them are 71% off (mark 50%), and 24 of 27 go the right way. This missed our marks. A search with twice the effort, from another seed, found a lower form, by over 0.02 J/m², in 3 of 34 films with an ending or moved ions that keep their phase. The largest gain was 0.09 J/m², or 8% of their mean surface energy. The records give the forms so found, but a film with no such start may have missed as much. With hydrogen on the faces, the levels depend on which of several nearly tied arrangements is lowest. In 33 of our first 94 watered films with several forms, those within 0.1 eV of each other differed by over 0.5 eV in the vacuum's step, and by up to 1.9 eV, or 30% of an ionisation energy. One-shot gaps are wider than self-consistent ones by 10% in TiO2, 32% in CeO2, and within 5% of them in our other compounds that had both."], "members": [{"member": "HfO2", "note": "A film that we count as having left this phase is 0.34 J/m² lower in r²SCAN+rVV10. Any faces with which it leaves its phase are passed over, so its faces needn't be those that it has at other thicknesses. The bare film that its change counts from is only metastable, 0.30 J/m² over one that has left the phase, in r²SCAN+rVV10.", "r²SCAN+rVV10": 6.26, "one-shot HSE06": 6.97}, {"member": "ZrO2", "note": "A film that we count as having left this phase is 0.14 J/m² lower in r²SCAN+rVV10. Any faces with which it leaves its phase are passed over, so its faces needn't be those that it has at other thicknesses. The bare film that its change counts from is only metastable, 0.11 J/m² over one that has left the phase, in r²SCAN+rVV10.", "r²SCAN+rVV10": 6.36, "one-shot HSE06": 7.08}, {"member": "Hf0.5Zr0.5O2", "note": "A film that we count as having left this phase is 0.24 J/m² lower in r²SCAN+rVV10. Any faces with which it leaves its phase are passed over, so its faces needn't be those that it has at other thicknesses.", "r²SCAN+rVV10": 6.33, "one-shot HSE06": 7.03}], "agreement": {"margin": 0.05, "one-shot HSE06 against r²SCAN+rVV10": {"on_each_member's_sign": {"agree": 3, "disagree": 0}, "on_each_pair's_order": {"agree": 2, "disagree": 0, "too_close_to_tell": 1}, "mean_difference": 0.71, "mean_absolute_difference_as_percent_of_the_mean_size": 11.2, "mean_absolute_difference_in_changes_between_members_as_percent_of_their_mean_size": 20.0}}}, {"quantity": "the energy of the change from the bare film, against free H2O at 0 K, in eV for each (H2O taken up)", "methods_and_checks": ["Single points, in VASP unless another code is named, on r²SCAN+rVV10 structures that the learned potential PET-MAD searched, at 0 K with static nuclei. One-shot HSE06 is HSE06's energy and levels on r²SCAN+rVV10's orbitals, without self-consistency. r²SCAN+rVV10's adsorption energies of water, with no vibrations, against 10 heats measured on oxides' powders: 39% off on average (our mark is 25%), and 10 are too large in size; the changes between them are 59% off (mark 50%), and 26 of 33 go the right way. This missed our marks. r²SCAN+rVV10's adsorption energies of water and ammonia, with no vibrations, against 6 from thermal desorption off single faces of TiO2 and MgO: 24% off on average (our mark is 25%), and 5 are too large in size; the changes between them are 40% off (mark 50%), and 6 of 6 go the right way. This met our marks. r²SCAN+rVV10's surface energies with water, against 7 measured on powders: 62% off on average (our mark is 25%), and 0 are too large in size; the changes between them are 92% off (mark 50%), and 13 of 17 go the right way. This missed our marks. A search with twice the effort, from another seed, found a lower form, by over 0.02 J/m², in 3 of 34 films with an ending or moved ions that keep their phase. The largest gain was 0.09 J/m², or 8% of their mean surface energy. The records give the forms so found, but a film with no such start may have missed as much."], "members": [{"member": "HfO2", "note": "A film that we count as having left this phase is 0.34 J/m² lower in r²SCAN+rVV10. Any faces with which it leaves its phase are passed over, so its faces needn't be those that it has at other thicknesses. The bare film that its change counts from is only metastable, 0.30 J/m² over one that has left the phase, in r²SCAN+rVV10.", "r²SCAN+rVV10": -1.544, "r²SCAN": -1.396, "PBEsol": -1.353, "LDA": -1.732, "one-shot HSE06": -1.192}, {"member": "ZrO2", "note": "A film that we count as having left this phase is 0.14 J/m² lower in r²SCAN+rVV10. Any faces with which it leaves its phase are passed over, so its faces needn't be those that it has at other thicknesses. The bare film that its change counts from is only metastable, 0.11 J/m² over one that has left the phase, in r²SCAN+rVV10.", "r²SCAN+rVV10": -1.461, "r²SCAN": -1.307, "PBEsol": -1.275, "LDA": -1.687, "one-shot HSE06": -1.111}], "agreement": {"margin": 0.03, "all methods": {"on_each_member's_sign": {"agree": 2, "disagree": 0}, "on_each_pair's_order": {"agree": 1, "disagree": 0}}, "r²SCAN against r²SCAN+rVV10": {"on_each_member's_sign": {"agree": 2, "disagree": 0}, "on_each_pair's_order": {"agree": 1, "disagree": 0}, "mean_difference": 0.151, "mean_absolute_difference_as_percent_of_the_mean_size": 10.0, "mean_absolute_difference_in_changes_between_members_as_percent_of_their_mean_size": 7.2}, "PBEsol against r²SCAN+rVV10": {"on_each_member's_sign": {"agree": 2, "disagree": 0}, "on_each_pair's_order": {"agree": 1, "disagree": 0}, "mean_difference": 0.189, "mean_absolute_difference_as_percent_of_the_mean_size": 12.5, "mean_absolute_difference_in_changes_between_members_as_percent_of_their_mean_size": 6.0}, "LDA against r²SCAN+rVV10": {"on_each_member's_sign": {"agree": 2, "disagree": 0}, "on_each_pair's_order": {"agree": 1, "disagree": 0}, "mean_difference": -0.207, "mean_absolute_difference_as_percent_of_the_mean_size": 13.8, "mean_absolute_difference_in_changes_between_members_as_percent_of_their_mean_size": 45.8}, "one-shot HSE06 against r²SCAN+rVV10": {"on_each_member's_sign": {"agree": 2, "disagree": 0}, "on_each_pair's_order": {"agree": 1, "disagree": 0}, "mean_difference": 0.351, "mean_absolute_difference_as_percent_of_the_mean_size": 23.4, "mean_absolute_difference_in_changes_between_members_as_percent_of_their_mean_size": 2.4}}}, {"quantity": "the mean surface stress, in N/m", "methods_and_checks": ["Single points, in VASP unless another code is named, on r²SCAN+rVV10 structures that the learned potential PET-MAD searched, at 0 K with static nuclei. One-shot HSE06 is HSE06's energy and levels on r²SCAN+rVV10's orbitals, without self-consistency. It hasn't been checked against measurements. A search with twice the effort, from another seed, found a lower form, by over 0.02 J/m², in 3 of 34 films with an ending or moved ions that keep their phase. The largest gain was 0.09 J/m², or 8% of their mean surface energy. The records give the forms so found, but a film with no such start may have missed as much."], "members": [{"member": "HfO2", "note": "A film that we count as having left this phase is 0.34 J/m² lower in r²SCAN+rVV10. Any faces with which it leaves its phase are passed over, so its faces needn't be those that it has at other thicknesses. The bare film that its change counts from is only metastable, 0.30 J/m² over one that has left the phase, in r²SCAN+rVV10.", "r²SCAN+rVV10": 0.96}, {"member": "ZrO2", "note": "A film that we count as having left this phase is 0.14 J/m² lower in r²SCAN+rVV10. Any faces with which it leaves its phase are passed over, so its faces needn't be those that it has at other thicknesses. The bare film that its change counts from is only metastable, 0.11 J/m² over one that has left the phase, in r²SCAN+rVV10.", "r²SCAN+rVV10": 1.11}, {"member": "Hf0.5Zr0.5O2", "note": "A film that we count as having left this phase is 0.24 J/m² lower in r²SCAN+rVV10. Any faces with which it leaves its phase are passed over, so its faces needn't be those that it has at other thicknesses.", "r²SCAN+rVV10": 1.18}]}]}